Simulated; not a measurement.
{"material": "amorphous Sr₀.₇Ga₀.₃O₁.₁₅ on GaN", "family": "amorphous insulators on GaN and silicon carbide", "design": {"channel": "GaN", "host": "Sr", "guest": "Ga", "share": 0.3, "nitrogen": 0}, "what": "one cell of amorphous Sr₀.₇Ga₀.₃O₁.₁₅", "formula": "Ga14Sr33O54", "method": "Quenched from the melt with the learned potential PET-MAD, which also gave the vibrations, and relaxed with its cell in r²SCAN (our DFT code). The gap with vibrations is from one snapshot, so its difference from the gap at rest is noisy. A gap is at Γ. It passes over one filled level for every 20 anions, and up to as many empty ones that are spread over fewer than ten atoms. Our DFT code is version 0.2.0, and VASP is version 6.6.1, in our patched build r10. PET-MAD gives forces in two ways, as the gradient of its energy and by a quicker direct prediction, which needn't agree with it. This cell was quenched with the gradient, and the glasses in the method's own check against measurements with the direct forces. The optical permittivity is from r²SCAN in VASP.", "check_against_measurements": {"summary": "Barriers for holes were compared with 18 photoemission values from three groups, mostly of simple oxides on GaN. A change of insulator within one group's values was 0.63 eV off, against 1.03 eV for predicting no change, but among the metal oxides alone it was hardly better than predicting no change. Barriers for electrons failed the same check (1.6 eV off, no better than no change), and oxynitrides, the interface's own dipole and the other properties are unchecked.", "properties": {"barrier for holes": {"bar": "missed, with an error in a change of 0.63 eV, where 0.5 was allowed and predicting no change gives 1.03", "least_change_taken_as_resolved": "0.65 eV"}}, "failed": {"barrier for electrons": "an error in a change of 1.63 eV, against a bar of 0.50 and 1.60 for predicting no change"}}, "known_limit": "Against 12 measured cases on GaN and SiC, ten of this method's conduction edges were within about 0.8 eV, as often high as low. MgO's was about 3 eV too low, and that of an oxide of Al and Ti 1.5 eV too high. So a change in the barrier for electrons between insulators was no better than predicting none.", "caveats": ["By our own rule, a cell is partly crystallised if its cations' strongest Bragg peak is over half a perfect crystal's. Glassy ones have 0.15 to 0.4 of it, and some lie between.", "The hybrid's gaps of these glasses can miss those of real films by about 2 eV either way. Silica's is 9.9 eV against a measured 8.9 (Afanas'ev and Stesmans, 2000), and MgO's barriers on GaN are 2.3 eV for holes and 0.1 for electrons, against a measured 1.2 and 2.8 (Supardan and colleagues, 2019)."], "quench_ps": 14.1, "partly_crystallised": false, "density_g_cm3": 4.584, "optical_permittivity_zz": 3.236, "gap_ev": {"r2scan": 2.999, "hse06": 3.966, "dielectric_dependent_pbe0": 5.208, "dielectric_dependent_pbe0_with_vibrations": 5.091}, "cations": {"Ga": {"anions_around": 4.0, "median_bond_angstrom": 1.86}, "Sr": {"anions_around": 5.818, "median_bond_angstrom": 2.546}}, "largest_force_left_ev_angstrom": 0.047, "structure_from_learned_potential": {"lattice_angstrom": [[11.935, 0.0, 0.0], [0.0, 11.935, 0.0], [0.0, 0.0, 11.935]], "sites_fractional": [["O", 0.0858, 0.0403, 0.831], ["O", 0.7238, 0.6895, 0.5276], ["Sr", 0.3443, 0.4736, 0.3037], ["O", 0.7608, 0.3813, 0.1057], ["Sr", 0.3623, 0.5914, 0.5411], ["Sr", 0.7717, 0.8948, 0.5473], ["O", 0.438, 0.3215, 0.4255], ["Sr", 0.8523, 0.6305, 0.1209], ["O", 0.4864, 0.7369, 0.9368], ["O", 0.1008, 0.3008, 0.688], ["Ga", 0.0272, 0.6653, 0.8774], ["O", 0.5379, 0.2234, 0.9098], ["Sr", 0.5074, 0.8706, 0.0816], ["Sr", 0.5146, 0.1648, 0.5494], ["O", 0.8477, 0.228, 0.8067], ["Ga", 0.4475, 0.2543, 0.284], ["Ga", 0.7907, 0.3166, 0.681], ["Sr", 0.6837, 0.1036, 0.7806], ["O", 0.6704, 0.0433, 0.4759], ["Sr", 0.76, 0.8348, 0.8979], ["Sr", 0.6068, 0.5324, 0.1708], ["Sr", 0.273, 0.1096, 0.7473], ["Sr", 0.7194, 0.4091, 0.917], ["Ga", 0.232, 0.3813, 0.6895], ["O", 0.6422, 0.2766, 0.6644], ["O", 0.9898, 0.5645, 0.9823], ["O", 0.2855, 0.5646, 0.1282], ["O", 0.1602, 0.7813, 0.6046], ["O", 0.3686, 0.999, 0.8962], ["O", 0.4605, 0.0896, 0.1057], ["Sr", 0.66, 0.1716, 0.1281], ["O", 0.8416, 0.7913, 0.3325], ["O", 0.3355, 0.6595, 0.7282], ["Ga", 0.895, 0.3264, 0.1531], ["O", 0.2146, 0.4476, 0.5412], ["O", 0.6256, 0.7472, 0.1951], ["O", 0.9456, 0.9902, 0.5132], ["O", 0.6423, 0.703, 0.7592], ["O", 0.8259, 0.4498, 0.7482], ["O", 0.5814, 0.1801, 0.314], ["Sr", 0.4982, 0.7518, 0.3538], ["Sr", 0.0961, 0.4975, 0.1301], ["Ga", 0.7448, 0.8419, 0.2155], ["Ga", 0.4863, 0.0804, 0.9531], ["O", 0.5213, 0.4919, 0.9172], ["O", 0.3477, 0.2753, 0.6567], ["O", 0.8695, 0.1753, 0.1863], ["Sr", 0.3274, 0.6093, 0.9255], ["O", 0.2931, 0.223, 0.2684], ["Sr", 0.2001, 0.9221, 0.9668], ["Sr", 0.0928, 0.7284, 0.4208], ["O", 0.3082, 0.8257, 0.1342], ["O", 0.5455, 0.5228, 0.6072], ["Sr", 0.9837, 0.1483, 0.6627], ["Sr", 0.0169, 0.8978, 0.7122], ["O", 0.088, 0.6971, 0.207], ["O", 0.7166, 0.613, 0.9775], ["O", 0.922, 0.7549, 0.818], ["Sr", 0.8623, 0.6233, 0.6742], ["Ga", 0.8142, 0.6495, 0.4018], ["O", 0.4492, 0.9611, 0.3569], ["O", 0.1808, 0.0577, 0.5742], ["Sr", 0.3995, 0.3363, 0.0039], ["Ga", 0.5872, 0.0264, 0.3468], ["O", 0.4833, 0.3628, 0.179], ["O", 0.6828, 0.9821, 0.2329], ["Sr", 0.4892, 0.3864, 0.7422], ["O", 0.1485, 0.9323, 0.3604], ["Ga", 0.1864, 0.6844, 0.7193], ["Sr", 0.3193, 0.9082, 0.5191], ["O", 0.8423, 0.8384, 0.0943], ["Sr", 0.008, 0.8885, 0.2068], ["O", 0.9408, 0.6056, 0.4804], ["O", 0.8584, 0.2854, 0.5468], ["Sr", 0.0041, 0.4083, 0.4748], ["Sr", 0.9679, 0.1193, 0.9731], ["O", 0.1052, 0.0323, 0.1064], ["O", 0.7597, 0.5465, 0.3063], ["Sr", 0.839, 0.1463, 0.3947], ["O", 0.0536, 0.1803, 0.4105], ["Sr", 0.301, 0.0148, 0.2233], ["O", 0.6139, 0.9876, 0.9347], ["O", 0.0703, 0.5806, 0.7463], ["O", 0.0128, 0.3115, 0.0406], ["O", 0.4272, 0.0159, 0.6487], ["O", 0.2748, 0.4163, 0.8376], ["Sr", 0.621, 0.4333, 0.4443], ["Ga", 0.5895, 0.6329, 0.8948], ["Sr", 0.0154, 0.3985, 0.8448], ["Ga", 0.0832, 0.0329, 0.4568], ["O", 0.1621, 0.7455, 0.8708], ["Ga", 0.2465, 0.7025, 0.2022], ["Sr", 0.2472, 0.2464, 0.4814], ["O", 0.8123, 0.9576, 0.7344], ["O", 0.9899, 0.3885, 0.2635], ["O", 0.4879, 0.765, 0.5605], ["Sr", 0.0931, 0.2038, 0.2155], ["Ga", 0.5947, 0.6666, 0.6139], ["O", 0.288, 0.6821, 0.3544], ["Sr", 0.4614, 0.8486, 0.7621], ["O", 0.5056, 0.5578, 0.3508]]}, "structure_after_r2scan": {"lattice_angstrom": [[11.813, -0.465, -0.09], [-0.465, 12.351, 0.211], [-0.09, 0.211, 11.768]], "sites_fractional": [["O", 0.0848, 0.0362, 0.8278], ["O", 0.7295, 0.6774, 0.5254], ["Sr", 0.3401, 0.469, 0.3104], ["O", 0.7672, 0.3099, 0.0821], ["Sr", 0.3562, 0.6016, 0.5471], ["Sr", 0.7535, 0.8932, 0.524], ["O", 0.459, 0.3197, 0.4239], ["Sr", 0.873, 0.6737, 0.1319], ["O", 0.4943, 0.7203, 0.9301], ["O", 0.0955, 0.3186, 0.6719], ["Ga", 0.0198, 0.6572, 0.8856], ["O", 0.4566, 0.2029, 0.8862], ["Sr", 0.4872, 0.8601, 0.0614], ["Sr", 0.5147, 0.1739, 0.5575], ["O", 0.864, 0.2075, 0.7947], ["Ga", 0.4697, 0.2644, 0.2804], ["Ga", 0.8015, 0.3091, 0.6888], ["Sr", 0.6891, 0.0827, 0.7472], ["O", 0.6667, 0.0636, 0.5007], ["Sr", 0.7566, 0.8305, 0.8961], ["Sr", 0.5867, 0.5694, 0.17], ["Sr", 0.288, 0.1017, 0.7607], ["Sr", 0.761, 0.4478, 0.9441], ["Ga", 0.2426, 0.3745, 0.6746], ["O", 0.6478, 0.2738, 0.676], ["O", 0.9617, 0.5507, 0.9831], ["O", 0.2731, 0.5675, 0.1331], ["O", 0.134, 0.7939, 0.6082], ["O", 0.3637, 0.9608, 0.9026], ["O", 0.4761, 0.0615, 0.1015], ["Sr", 0.6795, 0.1251, 0.1186], ["O", 0.8456, 0.7894, 0.3276], ["O", 0.3253, 0.691, 0.7209], ["Ga", 0.9046, 0.2929, 0.1441], ["O", 0.2354, 0.4368, 0.5195], ["O", 0.6036, 0.7706, 0.2017], ["O", 0.9385, 0.994, 0.5053], ["O", 0.6622, 0.6815, 0.7627], ["O", 0.8379, 0.4402, 0.7544], ["O", 0.5919, 0.1778, 0.298], ["Sr", 0.4727, 0.7675, 0.3542], ["Sr", 0.0761, 0.4954, 0.1363], ["Ga", 0.7353, 0.8499, 0.225], ["Ga", 0.4764, 0.067, 0.9443], ["O", 0.5343, 0.4818, 0.9226], ["O", 0.3464, 0.2705, 0.6541], ["O", 0.8979, 0.1417, 0.1811], ["Sr", 0.3225, 0.6021, 0.9147], ["O", 0.3144, 0.2188, 0.2588], ["Sr", 0.1813, 0.9083, 0.9765], ["Sr", 0.0805, 0.7443, 0.4086], ["O", 0.3043, 0.8236, 0.1465], ["O", 0.5325, 0.5263, 0.6139], ["Sr", 0.9963, 0.1535, 0.6531], ["Sr", 0.9984, 0.9028, 0.7059], ["O", 0.0741, 0.6883, 0.1993], ["O", 0.7156, 0.6298, 0.0013], ["O", 0.9238, 0.754, 0.8328], ["Sr", 0.8658, 0.6187, 0.675], ["Ga", 0.8155, 0.6492, 0.3984], ["O", 0.4463, 0.9695, 0.3734], ["O", 0.1846, 0.0623, 0.5775], ["Sr", 0.3996, 0.3354, 0.0081], ["Ga", 0.5878, 0.0378, 0.3652], ["O", 0.4846, 0.3847, 0.1837], ["O", 0.7078, 0.9813, 0.2874], ["Sr", 0.5003, 0.375, 0.7495], ["O", 0.1447, 0.9425, 0.362], ["Ga", 0.1745, 0.7036, 0.7241], ["Sr", 0.3084, 0.9182, 0.5294], ["O", 0.8288, 0.8688, 0.0992], ["Sr", 0.9732, 0.9592, 0.2263], ["O", 0.9402, 0.5994, 0.4745], ["O", 0.8646, 0.2863, 0.5493], ["Sr", 0.0137, 0.4128, 0.4785], ["Sr", 0.9764, 0.1214, 0.9618], ["O", 0.1171, 0.0408, 0.1058], ["O", 0.7544, 0.5631, 0.2887], ["Sr", 0.8406, 0.1611, 0.3957], ["O", 0.0633, 0.177, 0.4062], ["Sr", 0.3078, 0.0141, 0.2207], ["O", 0.6124, 0.996, 0.9203], ["O", 0.0638, 0.5873, 0.7504], ["O", 0.0297, 0.3085, 0.0375], ["O", 0.4313, 0.0154, 0.6575], ["O", 0.2791, 0.4263, 0.819], ["Sr", 0.6163, 0.4585, 0.446], ["Ga", 0.5959, 0.6228, 0.8972], ["Sr", 0.0314, 0.3997, 0.8376], ["Ga", 0.0841, 0.0354, 0.4585], ["O", 0.1631, 0.7314, 0.8872], ["Ga", 0.2336, 0.697, 0.2036], ["Sr", 0.2588, 0.2406, 0.4722], ["O", 0.7956, 0.9327, 0.7192], ["O", 0.9804, 0.3624, 0.2651], ["O", 0.5133, 0.7716, 0.563], ["Sr", 0.1152, 0.2082, 0.209], ["Ga", 0.6005, 0.6636, 0.617], ["O", 0.2697, 0.6832, 0.3617], ["Sr", 0.4682, 0.8484, 0.7594], ["O", 0.4932, 0.5771, 0.359]]}, "run_times": ["r²SCAN and HSE06 on the channel's crystal in our DFT code (4 atoms): 11 s on 16 vCPUs (Intel Xeon).", "melt and quench of the insulator on the channel with PET-MAD, 10 runs (291 atoms): 673 to 2,054 s each on 16 vCPUs (AMD EPYC, Intel Xeon).", "r²SCAN relaxation of the stack in our DFT code, 10 runs (381 atoms): 412 to 1,429 s each on 16 vCPUs (AMD EPYC, Intel Xeon).", "melt, quench and vibrations of the glass with PET-MAD, on its energy's gradient, 6 runs (101 atoms): 3,035 to 3,146 s each on 4 vCPUs (AMD EPYC).", "r²SCAN relaxation of the glass in our DFT code, 6 runs (101 atoms): 178 to 667 s each on 16 vCPUs (AMD EPYC, Intel Xeon).", "levels of the glass in our DFT code, once with HSE06 and twice with dielectric-dependent PBE0, 6 runs (101 atoms): 271 to 488 s each on 16 vCPUs (AMD EPYC)."]}